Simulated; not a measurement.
{"formula": "HfPt5As", "space_group": "P4/mmm", "property": "relaxed structure and formation energy", "method": {"name": "r²SCAN", "program": "our DFT code", "known_error": "On alloys and other crystals with few anions or none in our tests, it missed measured formation enthalpies by 0.05 eV per atom and volumes by 1.5% on average. Its competing phases and elements may have used any of our builds. Put on one zero, their energies agreed within 0.13 meV per atom in nine of ten, but about one magnetic run in fifty ended in another state."}, "notes": ["A learned potential took the relaxation's first steps, and DFT finished it. No distortion of lower symmetry was looked for, except any that an order of spins or orbitals brings, so the crystal may be unstable against one.", "The values with spin–orbit coupling rest on a further run, with no atom moved. All the others leave it out. In our tests on six compounds, our DFT code and VASP differed by 0.01 eV per atom on average in the coupling's effect on the formation energy.", "The hull is built from a list of measured and predicted phases of these elements, in the same method. Most of those were relaxed by a learned potential and then loosely by DFT, which in a few left the potential's cell as it was.", "In our tests the cohesive energies of 22 transition metals missed by 0.4 eV per atom on average, and a compound carries its elements' errors in proportion.", "The states at the Fermi level are averaged over about 0.1 eV.", "A label such as Pt1 counts that element's sites, in the structure's order.", "The formation energy is relative to hcp Hf, fcc Pt and black As (not its usual form).", "Our list of phases has no other structure of this formula, so none was compared."], "structure": {"cell": {"a": 4.018, "c": 7.172}, "sites": [["Hf", "1a", 0, 0, 0], ["Pt", "1c", 0.5, 0.5, 0], ["Pt", "4i", 0, 0.5, 0.2774], ["As", "1d", 0.5, 0.5, 0.5]], "relaxed_in": "r²SCAN", "before_relaxation": {"source": "a calculated one, made by putting other elements into a structure from the Materials Project or the Crystallography Open Database and relaxing it with the learned potential PET-OMat", "space_group": "P4/mmm", "cell": {"a": 4.047, "c": 7.183}, "sites": [["Hf", "1a", 0, 0, 0], ["Pt", "1c", 0.5, 0.5, 0], ["Pt", "4i", 0, 0.5, 0.2752], ["As", "1d", 0.5, 0.5, 0.5]]}}, "values": {"formation_energy_eV_per_atom": -0.773, "energy_above_hull_meV_per_atom": 30, "cohesive_energy_eV_per_atom": 6.15, "band_gap_eV": 0.0, "states_at_fermi_level_per_eV_per_atom": 0.36, "unenhanced_sommerfeld_coefficient_mJ_per_K2_per_mol_of_atoms": 0.85, "density_g_per_cm3": 17.63, "volume_Å3_per_atom": 16.54, "magnetic_order": "none", "formation_energy_with_spin_orbit_eV_per_atom": -0.732, "band_gap_with_spin_orbit_eV": 0.0, "states_at_fermi_level_with_spin_orbit_per_eV_per_atom": 0.4, "dimensions_of_bonding": 3, "is_polar": false, "nearest_neighbours_Å": {"Pt–As": 2.57, "Hf–Pt": 2.83, "Pt–Pt": 2.83}, "neighbours": {"Hf": "12 Pt (8 at 2.83 and 4 at 2.84 Å) [cuboctahedron]", "Pt1": "8 Pt at 2.83 Å and 4 Hf at 2.84 Å [cuboctahedron]", "Pt2": "2 As at 2.57 Å (103° apart), 2 Hf at 2.83 Å and 7 Pt (2 at 2.83, 4 at 2.84 and 1 at 3.19 Å)", "As": "8 Pt at 2.57 Å [AsPt₈ cube]"}, "lowest_mixture_of_other_formulas": [{"formula": "HfPt3", "space_group": "P6_3/mmc", "share_of_atoms": 0.4, "formation_energy_eV_per_atom": -1.15, "structure_is_from": "the Materials Project"}, {"formula": "HfPt8", "space_group": "I4/mmm", "share_of_atoms": 0.386, "formation_energy_eV_per_atom": -0.561, "structure_is_by_analogy": true}, {"formula": "PtAs2", "space_group": "Pa-3", "share_of_atoms": 0.214, "formation_energy_eV_per_atom": -0.592, "structure_is_from": "the Materials Project"}], "energy_above_that_mixture_meV_per_atom": 30}, "notes_on_the_results": {"notes": ["No lower state came from starting with parallel spins."]}, "run_times": {"relaxation_and_ground_state": ["Our DFT code, r²SCAN single point, 5 runs (7 atoms): from 7 s (72 k-points, spin-polarised) to 14 s (720 k-points) on 4 vCPUs (AMD EPYC), summing to 51 s.", "Our DFT code, r²SCAN relaxation (7 atoms, 384 k-points, 5 steps): 16 s on 4 vCPUs (AMD EPYC).", "Our DFT code, r²SCAN relaxation (7 atoms, 720 k-points, 4 steps): 10 s on 16 vCPUs (AMD EPYC).", "Our DFT code, r²SCAN single point with band energies (7 atoms, 384 k-points, bands at 175 k-points): 19 s on 4 vCPUs (AMD EPYC).", "Our DFT code, r²SCAN single point with density of states (7 atoms, 144 k-points, 1,152-point k-mesh for the density of states): 16 s on 4 vCPUs (AMD EPYC).", "Our DFT code, r²SCAN+SOC single point with density of states (7 atoms, 144 k-points, 1,152-point k-mesh for the density of states): 18 s on 16 vCPUs (AMD EPYC).", "Together these used 14 vCPU-minutes."]}}